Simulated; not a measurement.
{"formula": "Sr2GaMoO6", "space_group": "P2_1/c", "property": "magnetic ordering temperature, exchange couplings and magnons", "method": {"name": "r²SCAN+U (U = 2.7 eV on Mo) fit to collinear orders' energies, with a classical Monte Carlo", "program": "The DFT code and UppASD 6.0.2", "known_error": "On oxides and fluorides with a U it was mostly too low, and came within a quarter of the measured ordering temperature for 7 of 9 in our first test but only 1 of 11 in a second, where it gave 0.1 to 2 times the measured one, and it was far too high for a ferromagnetic iodide."}, "notes": ["The couplings are from the energies of collinear orders, with the relaxed crystal held. 17 runs were made, in cells of up to 40 atoms. The k-meshes have 16 to 36 points.", "The Curie–Weiss temperature is much rougher than an ordering temperature, and can have the wrong sign where couplings compete.", "A coupling's neighbours are the number of such pairs that an atom of its first site has, on average.", "With the same couplings, quantum spins S would have mean-field and Curie–Weiss temperatures (S + 1)/S times as large as these classical ones.", "With a U the couplings and magnons may still be too strong. Classical spins order too low, which can hide that in the temperature.", "The remaining notes are on the crystal's structure and ground state.", "The crystal's structure is within 0.1 Å of space group C2/m.", "The gap in r²SCAN+U may be too narrow, but a U on Mo or W can also open a gap in a crystal that is really a metal.", "r²SCAN+U can choose the wrong magnetic order, or give one to a crystal that really has none.", "A U can give moments to a compound with one d electron that really has none, as it does the metal SrVO₃, and VO₂, whose ions really pair."], "caution": "Some of these results are doubtful; see the notes after them.", "values": {"curie_temperature_K": 27, "mean_field_temperature_K": 35, "curie_weiss_temperature_K": 35, "model_keeps_the_order": true, "magnon_bandwidth_meV": 36, "spin_wave_stiffness_meV_Å2": 88, "exchange_stiffness_pJ_per_m": 0.29, "mean_spins_with_what_they_induce_μB": {"Mo": 1.0}, "chief_couplings": [{"pair": "Mo–Mo", "distance_Å": 5.56, "neighbours": 8, "J_meV": 1.13}]}, "structure": {"cell": {"a": 5.56, "b": 5.528, "c": 9.641, "beta": 125.19}, "sites": [["Sr", "4e", 0.249, 0.0004, 0.7496], ["Ga", "2a", 0, 0, 0], ["Mo", "2d", 0.5, 0, 0.5], ["O", "4e", 0.2235, 0.253, 0.4773], ["O", "4e", 0.2398, 0.7567, 0.4812], ["O", "4e", 0.2883, -0.0014, 0.2477]], "relaxed_in": "r²SCAN+U (U = 2.7 eV on Mo)", "starting_structure": "a calculated one from the Alexandria database"}, "ground_state": {"method": "r²SCAN+U", "program": "dft", "energy_above_hull_meV_per_atom": 15, "magnetic_order": "ferromagnetic"}, "notes_on_the_results": {"notes": ["They are fitted to E = −Σ J e·e over pairs of unit vectors, so a positive J favours parallel spins. There are 6 couplings, out to 7.9 Å, which take in those of longer bonds. Of the couplings, 4 are too small to tell from none, and taken as none. The fit misses the energies by 0.23 meV per spin, where those energies span 9.3 meV per spin. So large a misfit could hide weak couplings that matter, so the results are rough.", "All of one atom's couplings add up to: Mo +9.02 meV.", "In the model this order is stable against every small turn, so no spiral, canting or other order lies lower.", "The magnons are from linear spin-wave theory without anisotropy. Their stiffness is the geometric mean of three principal values that run from 69 to 140 meV Å²."]}, "run_times": {"this_property": ["r²SCAN+U single point, 16 runs (spin-polarised): from 12 s (20 atoms, 36 k-points) to 25 s (40 atoms, 16 k-points) on 16 vCPUs (AMD EPYC), summing to 5.0 min.", "r²SCAN+U single point (20 atoms, 36 k-points, spin-polarised): 20 s on 4 vCPUs (AMD EPYC).", "UppASD, classical Heisenberg Monte Carlo temperature scan with the model's ground state and spin waves (2 spins and 8 couplings per cell, supercells of some thousands of spins): 19 s on 16 vCPUs (AMD EPYC).", "Together these used 86 vCPU-minutes."]}}